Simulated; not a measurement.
{"formula": "K2U2NpS6", "space_group": "C2/m", "property": "Mössbauer parameters", "of": {"nucleus": "237Np"}, "method": {"name": "r²SCAN+rVV10", "program": "dft", "known_error": "In our tests its isomer shifts missed 6 measured ones by 6 mm/s on average, of a range of 92."}, "notes": ["The parameters are for atoms at rest. They are calculated with harder PAW data than usual. Velocities are for the γ ray of 59.54 keV. The coupling is eQVzz, for the ground level's tabulated quadrupole moment Q of +3886 mb (Stone, IAEA, INDC(NDS)-0833, 2021).", "The isomer shift is against NpAl₂, from the density at the nucleus by a straight line that is fitted to the measured shifts of 6 sites. So few sites, of which only one is in a metal, make the known error itself unsure. The one of Np(VI) was missed by 16 mm/s when it was left out of the fit. We haven't compared this nucleus's calculated couplings with measured ones.", "Spin–orbit coupling is left out, which can move the gradients at and beside U and Np. In our tests it moved some heavy elements' by next to nothing, and Bi's in Bi₂Se₃ by over half.", "The gradients are those of the magnetic state, whose order, uneven filling of the orbitals or slight distortion can give a site a gradient or an asymmetry that the structure's symmetry forbids.", "The remaining notes are on the crystal's structure and ground state.", "A partly filled 5f shell has several states in r²SCAN, and a calculation can end in one that is up to 0.1 eV per atom above the lowest, with another gap and another ranking of the magnetic orders.", "The ground state's moments on uranium and neptunium are the spins alone, without the orbital moments that spin–orbit coupling brings. The real moments on uranium and neptunium, and their order, may be quite different, or they may vanish.", "r²SCAN puts the filled 5f levels of uranium and neptunium too high and the empty ones too low, which can close a gap, and then makes its magnetic order unreliable.", "r²SCAN+rVV10 can give a metal moments that are too large, or that the real one lacks, and can choose the wrong order."], "caution": "The crystal's structure or ground state is in some doubt; see the notes after the results.", "values": {"sites": {"Np": {"isomer_shift_mm_per_s": 19, "quadrupole_coupling_mm_per_s": null}}}, "structure": {"cell": {"a": 7.105, "b": 12.239, "c": 7.707, "beta": 107.79}, "sites": [["K", "4g", 0, 0.1665, 0], ["U", "4h", 0, 0.3348, 0.5], ["Np", "2c", 0, 0, 0.5], ["S", "4i", 0.2693, 0, 0.2997], ["S", "8j", 0.2313, 0.1706, 0.7003]], "relaxed_in": "r²SCAN+rVV10", "starting_structure": "a calculated one from the Alexandria database"}, "ground_state": {"method": "r²SCAN+rVV10", "program": "dft", "energy_above_hull_meV_per_atom": 25, "magnetic_order": "ferromagnetic"}, "notes_on_the_results": {"notes": ["At Np the calculation gives a quadrupole coupling eQVzz of +28.38 mm/s, from Vzz = +14.5 at 64° to its shortest bond (to S) and η = 0.55, with Vzz in 10²¹ V/m².", "No quadrupole coupling is given as a value, since the f shell may be partly filled, and this calculation can't be relied on for which of its orbitals are filled.", "No hyperfine field is given, since at Np it usually comes mostly from the 5f electrons' orbital moment, which needs spin–orbit coupling.", "The remaining notes are on the crystal's structure and ground state.", "The ground state's bands, in r²SCAN+rVV10, touch or overlap only slightly, and that functional can close a real gap.", "Spin–orbit coupling takes the ground state's density of states at the Fermi level from 0.15 to 0.22 per eV per atom."]}, "run_times": {"this_property": ["r²SCAN+rVV10 single point with electric field gradients, with its SCF unconverged, 2 runs (11 atoms, spin-polarised, 800 eV cutoff): 15 min (294 k-points) and 35 min (648 k-points) on 16 vCPUs (Intel Xeon).", "r²SCAN+rVV10 single point with electric field gradients, 2 runs (11 atoms, spin-polarised, 800 eV cutoff): 20 min (294 k-points) and 39 min (648 k-points) on 32 vCPUs (Intel Xeon).", "Together these used 45 vCPU-hours."]}}